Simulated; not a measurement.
{"property": "cleavage", "host": "RuAl", "host_structure": "B2", "plane": "(1 1 1)", "series": ["The cleavage of B2 RuAl", "The cleavage of B2 crystals on (1 1 1)"], "definition": "The work of separation is the energy to part the crystal at a cut, per unit area, and so is the sum of the two new faces' energies. The rigid one moves the two sides apart with no atom relaxed, and the traction is its slope with the opening. The cut is the one with the lowest relaxed work that was found in the plane's own cell, and the lowest work also counts any wider cell that was searched. Griffith's toughness is the stress intensity at which a sharp mode-I crack on this plane releases the lowest work, by anisotropic elasticity in plane strain. It is given as a range over the directions of the crack's front. It leaves out lattice trapping and plastic flow, so a ductile metal's real toughness is far higher. The z axis is the plane's normal, so a slab's upper face is (1 1 1).", "method": "r²SCAN in VASP 6.6.1 (a patched build), on 18 atoms that are 15.5 Å thick, in a cell of 4.22 × 4.22 Å at 60°, with about 12.5 Å of vacuum once they're apart. The learned potential PET-MAD ranked 2 cuts of the plane's own cell, and searched the lowest for other forms, in 60 relaxations from shakes and bursts of heat. It searched 1 doubled cell likewise, for reconstructions and stepped cuts, in 346 more. r²SCAN then relaxed the starts that are listed, and every value and structure here is DFT's. No atom was added or removed, and a reconstruction of a longer period would be missed. Proposed forms in which a layer peels off were left out, since in a metastable crystal they begin another phase. So were clean faces on which the search's heat or hard shakes had put an atom on another element's site, or sunk one metal below another, which takes diffusion. The slab's middle, with 4 of its atoms, was held as in the crystal. The rest was relaxed on 48 k-points, and the energy is on 121 k-points, with Methfessel–Paxton smearing of 0.2 eV and, where its faces differ, a dipole correction. A relaxation had that only if the slab has a gap and its two vacuum levels differ by over 1 eV. The closed cell has the same points in the plane, and its cut was opened by lengthening its third vector, with fewer points along that as it opens, which can move the curve's tail by up to 3% of the work. All values are from plane waves to 600 eV and the PAW datasets Ru_sv_GW and Al. Stresses were corrected for the basis's Pulay stress. Moments, parallel on each face, were tried on any d elements among the atoms that lose bonds. A magnetic state is given if it's over 4 meV lower, so where moments are just setting in, a traction can be too high by a few per cent of the peak. PBEsol, RPBE and r²SCAN+rVV10 repeated the key energies, and the traction at r²SCAN's peak, as single points on its structures, strained to their own lattices, but for r²SCAN+rVV10, which is on r²SCAN's. The other functionals had the starting moments of r²SCAN's magnetic states, and tried no others. Bader's charges are from critic2. Neighbours are listed out to 3.15 Å, or to 1.22 times the nearest one's distance if that is more, and gaps are those on the k-mesh. There is no spin–orbit coupling, zero-point motion or temperature.", "known_errors": "The main method missed its check against published measurements, most of them taken from abstracts or at second hand: Griffith's toughness was off by 64% (1.3 MPa√m) at the median of 12 measured planes of metallic crystals, and too low in 9, as plastic flow adds to the real one, and the order was right in 60% of the pairs whose measurements differ by over 30%. The plane of lowest toughness was one that is seen to cleave most readily in 36 of 47 crystals. In a sample of planes, a finer k-mesh or a thicker slab moved the work by under 1%, but by 3% where a face reconstructs deeply. Single points in a second code, our DFT code, on the same structures gave most works within 2%, and all within about 4%. With dispersion a slab still attracts its images: twice the vacuum raised such functionals' works by up to 0.013 J/m², which is 3% of a layered crystal's. A harder search of the wider cells was then added wherever a wider form competes, except in metallic elements, but such a plane may have a still lower one. The traction is that of the cut of the lowest rigid work, and on the learned potential another cut's peak is over 10% lower in 4% of planes.", "doubts": ["Some of these results are doubtful; see the notes after them."], "rigid_work_of_separation_J_per_m2": {"r2SCAN": 6.29, "PBEsol": 6.55, "RPBE": 5.43, "r2SCAN+rVV10": 6.87}, "relaxed_work_of_separation_J_per_m2": {"r2SCAN": 5.98, "PBEsol": 6.35, "RPBE": 5.22, "r2SCAN+rVV10": 6.55}, "relaxed_work_of_separation_in_a_wider_cell_J_per_m2": {"r2SCAN": 5.67, "PBEsol": 5.98, "RPBE": 4.95, "r2SCAN+rVV10": 6.25}, "agreement_on_the_lowest_work": "The methods span 1.3 J/m², or 23% of their mean size.", "peak_traction_GPa": {"r2SCAN": 36.4, "PBEsol": 35.8, "RPBE": 30.8, "r2SCAN+rVV10": 37.7}, "agreement_on_the_traction": "The methods span 6.9 GPa, or 20% of their mean size.", "opening_at_the_peak_r2SCAN_ang": 0.64, "Griffith_toughness_r2SCAN_MPa_sqrt_m": [1.36, 1.36], "stiffness_along_the_normal_r2SCAN_GPa": 400, "cut": {"bonds_broken_in_the_cell": "6 Ru–Al of 2.58 Å, 3 Al–Al of 2.98 Å, 3 Ru–Ru of 2.98 Å", "outermost_atoms": "1 Ru on the upper face and 1 Al on the lower", "gap_between_its_atomic_planes_ang": 0.86, "bonds_broken_per_nm2": 78.0, "rigid_work_per_broken_bond_r2SCAN_eV": 0.5}, "perfect_crystal_r2SCAN": {"space_group": "Pm-3m (221)", "conventional_cell_to_which_the_indices_refer": {"a_ang": 2.981}, "atoms": [{"element": "Al", "neighbours_ang": "8 Ru at 2.582, 6 Al at 2.981", "bader_charge_e": 2.05}, {"element": "Ru", "neighbours_ang": "8 Al at 2.582, 6 Ru at 2.981", "bader_charge_e": -2.05}]}, "rigid_opening_r2SCAN": {"columns": ["opening_ang", "energy_J_per_m2", "traction_GPa", "largest_moment_muB"], "rows": ["0 | 0.0 | 0.08 | –", "0.15 | 0.151 | 18.5 | –", "0.3 | 0.515 | 29.0 | –", "0.45 | 0.996 | 34.3 | –", "0.6 | 1.528 | 36.3 | –", "0.64 | 1.674 | 36.4 | –", "0.8 | 2.245 | 35.4 | 0.38", "1.05 | 3.083 | 31.3 | 0.46", "1.4 | 4.041 | 23.8 | 0.5", "1.9 | 4.999 | 15.1 | 0.73", "2.6 | 5.752 | 7.21 | 1.06", "3.6 | 6.16 | 2.01 | 1.24", "apart | 6.292 | – | 1.27"]}, "starts_on_the_coarser_mesh_r2SCAN": [{"start": "the rigid cut", "work_J_per_m2": 6.23}, {"start": "a trial of moments", "work_J_per_m2": 5.98, "ended": "as the one given"}, {"start": "a shake of the best", "work_J_per_m2": 5.98}, {"start": "the potential's lowest", "cells": 2, "cut": "another, which is stepped", "work_J_per_m2": 5.8}, {"start": "the potential's lowest", "cells": 2, "cut": "another, which is stepped", "work_J_per_m2": 5.9}, {"start": "a trial of moments", "cells": 2, "cut": "another, which is stepped", "work_J_per_m2": 5.67, "ended": "as the one given"}], "relaxed_slab_r2SCAN": {"work_function_eV": {"upper_face": 4.37, "lower_face": 4.52}, "moment_muB_per_cell": 2.03, "outermost_atoms_of_the_upper_face": [{"element": "Ru", "depth_ang": 0.0, "moved_outwards_ang": -0.18, "moved_sideways_ang": 0.0, "neighbours_ang": "1 Al at 2.486, 3 Al at 2.541, 3 Ru at 2.817", "bader_charge_e": -1.13, "moment_muB": 1.34}, {"element": "Al", "depth_ang": 0.73, "moved_outwards_ang": -0.04, "moved_sideways_ang": 0.0, "neighbours_ang": "4 Ru at 2.531, 3 Ru at 2.541, 3 Al at 3.002", "bader_charge_e": 1.79, "moment_muB": -0.03}, {"element": "Ru", "depth_ang": 1.42, "moved_outwards_ang": 0.13, "moved_sideways_ang": 0.0, "neighbours_ang": "3 Al at 2.530, 3 Al at 2.657, 1 Al at 2.674, 3 Ru at 2.817, 3 Ru at 3.055", "bader_charge_e": -1.49, "moment_muB": 0.68}, {"element": "Al", "depth_ang": 2.49, "moved_outwards_ang": -0.08, "moved_sideways_ang": 0.0, "neighbours_ang": "1 Ru at 2.486, 1 Ru at 2.520, 3 Ru at 2.556, 3 Ru at 2.657, 3 Al at 2.917, 3 Al at 3.002", "bader_charge_e": 2.07, "moment_muB": -0.02}], "outermost_atoms_of_the_lower_face": [{"element": "Al", "depth_ang": 0.0, "moved_outwards_ang": -0.17, "moved_sideways_ang": 0.0, "neighbours_ang": "1 Ru at 2.439, 3 Ru at 2.517, 3 Al at 2.895", "bader_charge_e": 1.41, "moment_muB": 0.0}, {"element": "Ru", "depth_ang": 0.64, "moved_outwards_ang": 0.05, "moved_sideways_ang": 0.0, "neighbours_ang": "3 Al at 2.517, 3 Al at 2.604, 1 Al at 2.615, 3 Ru at 3.025", "bader_charge_e": -2.25, "moment_muB": 0.0}, {"element": "Al", "depth_ang": 1.57, "moved_outwards_ang": -0.02, "moved_sideways_ang": 0.0, "neighbours_ang": "1 Ru at 2.557, 3 Ru at 2.585, 3 Ru at 2.604, 3 Al at 2.895, 3 Al at 2.963", "bader_charge_e": 1.95, "moment_muB": 0.0}, {"element": "Ru", "depth_ang": 2.44, "moved_outwards_ang": -0.03, "moved_sideways_ang": 0.0, "neighbours_ang": "1 Al at 2.439, 4 Al at 2.565, 3 Al at 2.585, 3 Ru at 2.961, 3 Ru at 3.025", "bader_charge_e": -2.16, "moment_muB": 0.0}], "structure": {"cell_ang": [[4.216, 0.0, 0.0], [2.108, 3.651, 0.0], [0.0, 0.0, 27.1]], "atoms_ang": ["Al -2.108 -1.217 6.421", "Ru 2.108 1.217 7.064", "Al 0.000 0.000 7.989", "Ru 4.216 2.434 8.860", "Al 2.108 1.217 9.678", "Ru 6.324 3.651 10.547", "Al 4.216 2.434 11.418", "Ru 8.431 4.868 12.274", "Al 6.324 3.651 13.134", "Ru 10.539 6.085 13.995", "Al 8.431 4.868 14.855", "Ru 12.647 7.302 15.698", "Al 10.539 6.085 16.611", "Ru 14.755 8.519 17.439", "Al 12.647 7.302 18.218", "Ru 16.863 9.736 19.285", "Al 14.755 8.519 19.975", "Ru 18.971 10.953 20.704"]}}, "slab_in_the_wider_cell_r2SCAN": {"cell": "4.22 × 7.30 Å", "sort": "a stepped cut, which shares the atoms otherwise between the sides", "work_function_eV": 4.59, "moment_muB_per_cell": 4.56, "outermost_atoms_of_either_face": [{"element": "Ru", "depth_ang": 0.0, "neighbours_ang": "1 Al at 2.457, 1 Al at 2.598, 2 Al at 2.624, 2 Ru at 2.652, 1 Ru at 2.789", "bader_charge_e": -1.02, "moment_muB": 1.48}, {"element": "Al", "depth_ang": 0.54, "neighbours_ang": "2 Ru at 2.465, 1 Ru at 2.587, 3 Ru at 2.621, 1 Al at 2.851", "bader_charge_e": 1.6, "moment_muB": -0.02}, {"element": "Al", "depth_ang": 0.6, "neighbours_ang": "1 Ru at 2.488, 1 Ru at 2.505, 1 Ru at 2.598, 2 Ru at 2.670, 2 Al at 2.861", "bader_charge_e": 1.5, "moment_muB": -0.02}, {"element": "Ru", "depth_ang": 1.24, "neighbours_ang": "1 Al at 2.587, 2 Ru at 2.652, 2 Al at 2.657, 2 Al at 2.670, 2 Al at 2.718, 1 Ru at 3.000, 2 Ru at 3.125", "bader_charge_e": -1.38, "moment_muB": 0.71}, {"element": "Ru", "depth_ang": 1.39, "neighbours_ang": "2 Al at 2.465, 1 Al at 2.488, 1 Al at 2.594, 1 Al at 2.613, 2 Al at 2.636, 1 Ru at 2.789, 2 Ru at 2.961, 1 Ru at 3.022", "bader_charge_e": -2.29, "moment_muB": 0.26}], "structure": {"cell_ang": [[4.216, 0.0, 0.0], [0.0, 7.302, 0.0], [0.0, 0.0, 28.0]], "atoms_ang": ["Al 0.000 -0.188 7.094", "Al 2.108 3.807 7.155", "Ru -2.108 1.279 6.556", "Ru -2.108 6.165 7.949", "Al -2.108 1.229 9.013", "Al 0.000 4.828 8.798", "Ru -4.216 2.300 7.800", "Ru -4.216 7.283 9.702", "Al -4.216 2.437 10.516", "Al -2.108 6.080 10.560", "Ru -6.323 3.672 9.656", "Ru -6.323 8.527 11.459", "Al -6.323 3.651 12.273", "Al -4.216 7.302 12.273", "Ru -8.431 4.862 11.404", "Ru -8.431 9.736 13.134", "Al -8.431 4.868 13.994", "Al -6.323 8.519 13.994", "Ru -10.539 6.085 13.134", "Ru -10.539 10.953 14.855", "Al -10.539 6.085 15.716", "Al -8.431 9.736 15.716", "Ru -12.647 7.302 14.855", "Ru -12.647 12.175 16.585", "Al -12.647 7.299 17.473", "Al -10.539 10.957 17.429", "Ru -14.755 8.510 16.530", "Ru -14.755 13.366 18.333", "Al -14.755 8.506 18.976", "Al -12.647 12.209 19.191", "Ru -16.863 9.754 18.287", "Ru -16.863 14.737 20.189", "Al -16.863 9.924 20.895", "Al -14.755 13.230 20.834", "Ru -18.971 10.873 20.040", "Ru -18.971 15.758 21.433"]}}, "notes_on_the_results": {"doubts": ["From either of two starts, a single point for PBEsol's value kept under half the moments of the state that it repeats, so it may be another magnetic state's.", "r²SCAN gave the host's atoms at the faces moments of up to 1.48 μB, though the crystal isn't a magnet. It tends to overstate metals' magnetism."]}, "run_times": ["r²SCAN relaxation of the crystal, in VASP (2 atoms): 242 s on 16 vCPUs (AMD EPYC).", "a search of cuts and their faces on the learned potential PET-MAD (18 atoms): 174 s on 16 vCPUs (AMD EPYC).", "r²SCAN relaxation of a slab, in VASP, 2 runs (18 atoms): 1,071 to 1,673 s each on 16 vCPUs (AMD EPYC).", "r²SCAN relaxation of a slab, from a shake, in VASP (18 atoms): 2,445 s on 16 vCPUs (Intel Xeon).", "r²SCAN single point of the closed cell, in VASP (18 atoms): 293 s on 16 vCPUs (Intel Xeon).", "r²SCAN single point of a slab, in VASP, 2 runs (18 atoms): 1,012 to 1,516 s each on 16 vCPUs (AMD EPYC, Intel Xeon).", "r²SCAN single point of a partly opened cut, in VASP, 11 runs (18 atoms): 464 to 1,671 s each on 16 vCPUs (AMD EPYC, Intel Xeon).", "PBEsol relaxation of the crystal, in VASP (2 atoms): 28 s on 16 vCPUs (AMD EPYC).", "PBEsol single point of the closed cell, in VASP (18 atoms): 108 s on 16 vCPUs (Intel Xeon).", "PBEsol single point of a slab, in VASP, 4 runs (18 atoms): 599 to 821 s each on 16 vCPUs (AMD EPYC, Intel Xeon).", "PBEsol single point of a partly opened cut, in VASP (18 atoms): 210 s on 16 vCPUs (AMD EPYC).", "RPBE relaxation of the crystal, in VASP (2 atoms): 31 s on 16 vCPUs (AMD EPYC).", "RPBE single point of the closed cell, in VASP (18 atoms): 103 s on 16 vCPUs (AMD EPYC).", "RPBE single point of a slab, in VASP, 3 runs (18 atoms): 416 to 612 s each on 16 vCPUs (AMD EPYC).", "RPBE single point of a partly opened cut, in VASP (18 atoms): 247 s on 16 vCPUs (AMD EPYC).", "r²SCAN+rVV10 single point of the closed cell, in VASP (18 atoms): 267 s on 16 vCPUs (AMD EPYC).", "r²SCAN+rVV10 single point of a slab, in VASP, 2 runs (18 atoms): 1,064 to 1,315 s each on 16 vCPUs (AMD EPYC).", "r²SCAN+rVV10 single point of a partly opened cut, in VASP (18 atoms): 574 s on 16 vCPUs (AMD EPYC).", "a search of faces in a wider cell on the learned potential PET-MAD, 4 runs (36 atoms): 341 to 840 s each on 16 vCPUs (AMD EPYC).", "r²SCAN relaxation of a slab, in VASP, 4 runs (36 atoms): 1,283 to 6,681 s each on 32 vCPUs (AMD EPYC).", "r²SCAN single point of a slab, in VASP, 2 runs (36 atoms): 5,351 to 6,445 s each on 32 vCPUs (Intel Xeon).", "PBEsol single point of a slab, in VASP, 4 runs (36 atoms): 2,342 to 4,639 s each on 32 vCPUs (AMD EPYC).", "RPBE single point of a slab, in VASP, 3 runs (36 atoms): 2,804 to 3,568 s each on 32 vCPUs (AMD EPYC).", "r²SCAN+rVV10 single point of a slab, in VASP, 2 runs (36 atoms): 3,854 to 6,431 s each on 32 vCPUs (AMD EPYC).", "r²SCAN phonons and stiffness of the unstrained crystal, in VASP (32 atoms): 1,253 s on 32 vCPUs (AMD EPYC)."]}